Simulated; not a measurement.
{"formula": "ZrTiFe2", "space_group": "Fm-3m", "property": "orbital make-up of the electronic states", "method": {"name": "r²SCAN, with Löwdin's projections of the states", "program": "our DFT code", "known_error": "In our tests on 61 crystals, our DFT code and VASP agreed within 0.05 eV on a centre and 1 point on a share nine times in ten, but another choice of orbitals often changes a share by 10 to 60% of itself, and typically moves a centre by 0.1 eV, or by 0.3 for an early metal's d and 0.7 for a metal's p."}, "notes": ["Our DFT code projects the states on free atoms' orbitals, made orthogonal by Löwdin's method, and our own script averages over energy, so counts and shares are approximate.", "A shell's centre is the mean energy of the middle 80% of its filled states, over all its element's atoms, and its marks are the means around their 10% and 90% points. Its count includes its share of the bonds, so a formally empty shell has one too.", "Energies are from the Fermi level, and states are counted down to −12 eV, or −17 for Zr 4d and Ti 3d. A shell may have gaps between its marks, so its centre is a mean and needn't be a level. Weight in a distant band can pull a mark far out, and the centre too.", "Densities of states are of both spins, and are converged to about 5%, except beside narrow peaks and in dips. Those at the Fermi level are averaged over about 0.1 eV, so beside a steep edge they take in its tail.", "The rest of the states lies in shells that aren't named, such as most elements' outer s, or in no orbital, as between the atoms. Most metals' empty p shells aren't projected on, so their neighbours' counts and shares take in part of that weight.", "The remaining notes are on the crystal's structure and ground state.", "r²SCAN puts the magnetic metals Cr, Fe and Co too low in energy beside many of their compounds, so one that has been made can seem unstable, most of all where that element is among its competing phases.", "r²SCAN can give a metal moments that are too large, or that the real one lacks, and can choose the wrong order."], "structure": {"cell": {"a": 6.238}, "sites": [["Zr", "4a", 0, 0, 0], ["Ti", "4b", 0.5, 0.5, 0.5], ["Fe", "8c", 0.25, 0.25, 0.25]], "relaxed_in": "r²SCAN", "starting_structure": "a calculated one from the Alexandria database"}, "values": {"filled_shells": {"Zr 4d": {"electrons_per_atom": 3.3, "centre_eV": -2.21, "lower_mark_eV": -3.8, "upper_mark_eV": -0.5}, "Ti 3d": {"electrons_per_atom": 2.9, "centre_eV": -1.69, "lower_mark_eV": -3.4, "upper_mark_eV": -0.4}, "Fe 3d": {"electrons_per_atom": 6.8, "centre_eV": -1.98, "lower_mark_eV": -3.3, "upper_mark_eV": -0.5}}, "states_at_the_fermi_level_per_eV_per_atom": 0.73, "mean_states_per_eV_per_atom_in_ranges_from_the_fermi_level": {"−1.5 to 0 eV": 1.25, "−0.3 to 0 eV": 1.05, "0 to 0.3 eV": 0.65, "0 to 1.5 eV": 0.72}, "shares_at_the_fermi_level_percent": {"Fe 3d": 50, "Zr 4d": 17, "Ti 3d": 14, "the rest": 18}, "states_at_the_fermi_level_per_eV_per_atom_of_its_element": {"Zr 4d": 0.5, "Ti 3d": 0.42, "Fe 3d": 0.74}}, "ground_state": {"method": "r²SCAN", "program": "our DFT code", "energy_above_hull_meV_per_atom": 105, "magnetic_order": "ferrimagnetic"}, "notes_on_the_results": {"notes": ["Within 1.5 eV of the Fermi level the density of states, per eV and atom and averaged over about 0.1 eV, is highest (1.52) at the upper end of that range. Within 1.5 eV of the Fermi level it is lowest (0.47) at +0.55 eV."]}, "run_times": {"this_property": ["Our DFT code, r²SCAN single point with density of states (4 atoms, 10×10×10 k-mesh, 18×18×18 k-mesh for the density of states, spin-polarised): 27 s on 4 vCPUs (AMD EPYC)."]}}